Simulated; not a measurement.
{"formula": "AgTiS2", "space_group": "R-3m", "property": "relaxed structure and formation energy", "method": {"name": "r²SCAN", "program": "dft", "known_error": "On compounds other than oxides and halides in our tests, it missed measured formation enthalpies by 0.06 eV per atom and volumes by 1.6% on average. Its competing phases and elements may have used any of our builds. Put on one zero, their energies agreed within 0.13 meV per atom in nine of ten, but about one magnetic run in fifty ended in another state."}, "notes": ["A learned potential took the relaxation's first steps, and DFT finished it. No distortion of lower symmetry was looked for, except any that an order of spins or orbitals brings, so the crystal may be unstable against one.", "The hull is built from a list of measured and predicted phases of these elements, in the same method. Most of those were relaxed by a learned potential and then loosely by DFT, which in a few left the potential's cell as it was.", "In our tests the cohesive energies of 22 transition metals missed by 0.4 eV per atom on average, and a compound carries its elements' errors in proportion.", "The states at the Fermi level are averaged over about 0.1 eV.", "The formation energy is relative to fcc Ag, ω-Ti (lower in r²SCAN than its usual form) and orthorhombic S₈.", "Our list of phases has no other structure of this formula, so none was compared.", "This is the lowest state found from six collinear starts."], "structure": {"cell": {"a": 3.401, "c": 23.055}, "sites": [["Ag", "3a", 0, 0, 0], ["Ti", "3b", 0, 0, 0.5], ["S", "6c", 0, 0, 0.1043]], "relaxed_in": "r²SCAN", "before_relaxation": {"source": "a calculated one from the Alexandria database", "space_group": "R-3m", "cell": {"a": 3.398, "c": 23.274}, "sites": [["Ag", "3a", 0, 0, 0], ["Ti", "3b", 0, 0, 0.5], ["S", "6c", 0, 0, 0.1044]]}}, "values": {"formation_energy_eV_per_atom": -1.06, "energy_above_hull_meV_per_atom": 67, "cohesive_energy_eV_per_atom": 4.43, "band_gap_eV": 0.0, "states_at_fermi_level_per_eV_per_atom": 0.43, "unenhanced_sommerfeld_coefficient_mJ_per_K2_per_mol_of_atoms": 1.01, "density_g_per_cm3": 4.74, "volume_Å3_per_atom": 19.25, "magnetic_order": "none", "dimensions_of_bonding": 3, "is_polar": false, "nearest_neighbours_Å": {"Ag–S": 2.4, "Ti–S": 2.43}, "neighbours": {"Ag": "2 S at 2.40 Å (180° apart)", "Ti": "6 S at 2.43 Å and 6 Ti at 3.40 Å [TiS₆ octahedron]", "S": "1 Ag at 2.40 Å and 3 Ti at 2.43 Å"}, "shortest_distances_of_other_pairs_Å": {"Ag–Ag": 3.4}, "lowest_mixture_of_other_formulas": [{"formula": "AgTi4S8", "space_group": "C2/m", "share_of_atoms": 0.812, "formation_energy_eV_per_atom": -1.387, "structure_is_by_analogy": true}, {"formula": "Ag", "share_of_atoms": 0.188}], "energy_above_that_mixture_meV_per_atom": 67}, "notes_on_the_results": {"notes": ["Through its 6 S, Ti shares edges with 6 Ti. That count leaves out Ag."]}, "run_times": {"relaxation_and_ground_state": ["The learned potential PET-MAD, first guess at the structure, which DFT may not use (4 atoms): 17 s on 4 vCPUs (AMD EPYC).", "r²SCAN single point, 8 runs: from 5 s (4 atoms, 400 k-points, light settings) to 24 s (8 atoms, 200 k-points, spin-polarised, light settings) on 4 vCPUs (AMD EPYC), summing to 98 s.", "r²SCAN relaxation, 2 runs (4 atoms, 578 k-points, spin-polarised, 5 steps): 16 s each on 4 vCPUs (AMD EPYC).", "r²SCAN relaxation, 3 runs (4 atoms, 3,200 k-points, 5 steps): from 13 s to 24 s (spin-polarised) on 16 vCPUs (AMD EPYC), summing to 59 s.", "r²SCAN single point with band energies (4 atoms, 722 k-points, bands at 319 k-points): 15 s on 4 vCPUs (AMD EPYC).", "Together these used 27 vCPU-minutes."]}}